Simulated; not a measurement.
{"formula": "C2H12F6N6Zr", "space_group": "P-1", "property": "refractive index and optical absorption", "method": {"name": "r²SCAN+rVV10 by independent particles, moved to HSE06's gap, without excitons, local fields, phonons or spin–orbit coupling", "program": "dft", "known_error": "In our tests on three crystals of molecules or rare-gas atoms the refractive index was 6 to 9% too high, partly because their relaxed cells are denser than the measured ones."}, "notes": ["The onsets rest on HSE06's gap, which is too narrow in such crystals, and leave out excitons, which lower a real edge and so take back much of that error, or reverse it. In our two tests, that gap lay 0.3 and 0.4 eV above the measured edge of absorption.", "Coordinates of k are in the reciprocal axes of the conventional cell.", "The remaining notes are on the crystal's structure and ground state.", "In a crystal of molecules, the gap in r²SCAN+rVV10 was typically 35 to 45% narrower than by G₀W₀ in our tests."], "caution": "The crystal's structure or ground state is in some doubt; see the notes after the results.", "values": {"refractive_index_at_long_wavelengths": 1.54, "electronic_permittivity": 2.38, "refractive_index_at_589_nm": 1.56, "refractive_index_at_589_nm_by_polarisation": {"at 59° from a": 1.46, "at 35° from b": 1.6, "at 33° from c": 1.61}, "birefringence_at_long_wavelengths": 0.137, "birefringence_at_589_nm": 0.144, "abbe_number": 59, "onset_of_direct_absorption_at_1_per_μm_eV": 6.61, "onset_above_band_gap_eV": 0.04, "onset_of_direct_absorption_at_10_per_μm_eV": 7.39, "direct_absorption_at_589_nm_per_μm": 0, "efficiency_of_an_ideal_solar_cell_0.5_μm_thick_by_direct_absorption_percent": 0.0}, "structure": {"cell": {"a": 8.028, "b": 8.363, "c": 9.782, "alpha": 103.09, "beta": 108.13, "gamma": 118.72}, "sites": [["Zr", "2i", -0.0072, 0.3427, 0.3322], ["C", "2i", 0.2249, 0.35, 0.9236], ["C", "2i", 0.3376, 0.0413, 0.3418], ["N", "2i", 0.213, 0.9954, 0.4107], ["N", "2i", 0.1894, 0.2127, 0.9791], ["N", "2i", 0.1968, 0.4908, 0.9807], ["N", "2i", 0.2902, 0.3481, 0.8139], ["N", "2i", 0.3891, 0.9183, 0.2919], ["N", "2i", 0.4031, 0.2065, 0.3174], ["H", "2i", 0.1792, 0.0934, 0.4489], ["H", "2i", 0.1781, 0.8823, 0.4442], ["H", "2i", 0.1145, 0.2025, 0.0467], ["H", "2i", 0.1906, 0.0934, 0.9291], ["H", "2i", 0.1841, 0.5082, 0.0821], ["H", "2i", 0.2724, 0.2196, 0.7552], ["H", "2i", 0.2952, 0.4397, 0.761], ["H", "2i", 0.2503, 0.6095, 0.9535], ["H", "2i", 0.3384, 0.7923, 0.3111], ["H", "2i", 0.4841, 0.029, 0.7303], ["H", "2i", 0.4021, 0.3172, 0.3842], ["H", "2i", 0.4891, 0.7516, 0.7242], ["F", "2i", -0.0876, 0.1782, 0.107], ["F", "2i", 0.1004, 0.6445, 0.4784], ["F", "2i", 0.1961, 0.9534, 0.7026], ["F", "2i", 0.233, 0.5396, 0.2973], ["F", "2i", 0.2825, 0.6794, 0.7819], ["F", "2i", 0.2327, 0.3544, 0.4937]], "relaxed_in": "r²SCAN+rVV10", "starting_structure": "a calculated one from the Materials Project"}, "ground_state": {"method": "r²SCAN+rVV10", "program": "dft", "energy_above_hull_meV_per_atom": 0, "magnetic_order": "none"}, "notes_on_the_results": {"notes": ["Every transition is moved up by 1.16 eV, which makes the least direct gap 6.59 eV, as in HSE06. That is also its band gap, to within 0.02 eV.", "The transition across r²SCAN+rVV10's least direct gap, at the zone-boundary point k = (−0.5, 0.5, 0.5), is weak: its Kane energy 2|p|²/m is 0.01 eV, as a mean over polarisations. That is summed over the 2 transitions within about 0.03 eV of the lowest. The first transition at that point whose mean Kane energy is 1 eV or more lies 0.89 eV higher.", "Some polarisation reaches 1 per μm at 6.60 eV, and at 7.32 eV all of them do, a spread of 0.73 eV. The first polarisation lies at 13° from b and the last at 62° from c, 88° apart.", "Up to 14 eV, the mean ε₂, smoothed by 0.1 eV, has peaks of 3.3 at 7.6 eV, 1.7 at 9.8 eV, 2.2 at 11.9 eV and 2.3 at 12.5 eV.", "The remaining notes are on the crystal's structure and ground state.", "The crystal's relaxation moved far from the starting structure."]}, "run_times": {"this_property": ["HSE06 single point with band energies (54 atoms, 18 k-points, bands at 7 k-points): 87 s on 16 vCPUs (Intel Xeon).", "r²SCAN+rVV10 single point with independent-particle optics (54 atoms, 48 k-points, 238 bands, k·p interpolation between the k-points): 1.9 min on 16 vCPUs (Intel Xeon).", "r²SCAN+rVV10 single point with independent-particle optics (54 atoms, 48 k-points, 1 k-point for the optics, 95 empty bands): 54 s on 16 vCPUs (Intel Xeon).", "Together these used 69 vCPU-minutes."]}}